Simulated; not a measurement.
{"formula": "CrNi12Sb3", "space_group": "P4/mmm", "property": "electric field gradients and quadrupole couplings", "method": {"name": "r²SCAN", "program": "our DFT code", "known_error": "In our tests on 74 crystals, none a known magnet or with a U, 83 quadrupole couplings lay typically 10% from the measured ones, but small ones can be far off, and in four salts with nearly degenerate d orbitals Fe's Mössbauer splittings were mostly 1.6 to 3 times too large."}, "notes": ["The gradients are for atoms at rest. Vzz is the tensor's principal value of largest size. A coupling is the size of eQVzz/h, for the isotope's tabulated quadrupole moment Q (Stone, IAEA, INDC(NDS)-0833, 2021). A site's number counts its element's sites in the structure's order.", "Spin–orbit coupling is left out, which can move the gradients at and beside Sb. In our tests it moved some heavy elements' by next to nothing, and Bi's in Bi₂Se₃ by over half.", "The gradients are those of the magnetic state, whose order, uneven filling of the orbitals or slight distortion can give a site a gradient or an asymmetry that the structure's symmetry forbids. Where it makes a site's atoms differ, the largest is given. An NQR line leaves out the hyperfine field of that order, which would split it.", "The remaining notes are on the crystal's structure and ground state.", "r²SCAN puts the magnetic metals Cr, Fe and Co too low in energy beside many of their compounds, so one that has been made can seem unstable, most of all where that element is among its competing phases.", "r²SCAN can give a metal moments that are too large, or that the real one lacks, and can choose the wrong order."], "caution": "Some of these results are doubtful; see the notes after them.", "structure": {"cell": {"a": 3.666, "c": 14.516}, "sites": [["Cr", "1a", 0, 0, 0], ["Ni", "1c", 0.5, 0.5, 0], ["Ni", "1d", 0.5, 0.5, 0.5], ["Ni", "2h", 0.5, 0.5, 0.2474], ["Ni", "4i", 0, 0.5, 0.1166], ["Ni", "4i", 0, 0.5, 0.3724], ["Sb", "1b", 0, 0, 0.5], ["Sb", "2g", 0, 0, 0.2421]], "relaxed_in": "r²SCAN", "starting_structure": "a calculated one from the Alexandria database"}, "values": {"sites": {"Cr": {"Vzz_1e21_V_per_m2": 0.95, "asymmetry": 0.0, "isotope": "53Cr", "quadrupole_coupling_size_MHz": 3.45, "highest_NQR_line_MHz": 1.73}, "Ni1": {"Vzz_1e21_V_per_m2": -2.89, "asymmetry": 0.0, "isotope": "61Ni", "quadrupole_coupling_size_MHz": 11.3, "highest_NQR_line_MHz": 5.66}, "Ni2": {"Vzz_1e21_V_per_m2": -5.52, "asymmetry": 0.0, "isotope": "61Ni", "quadrupole_coupling_size_MHz": 21.6, "highest_NQR_line_MHz": 10.8}, "Ni3": {"Vzz_1e21_V_per_m2": -5.46, "asymmetry": 0.0, "isotope": "61Ni", "quadrupole_coupling_size_MHz": 21.4, "highest_NQR_line_MHz": 10.7}, "Ni4": {"Vzz_1e21_V_per_m2": -3.45, "asymmetry": 0.36, "isotope": "61Ni", "quadrupole_coupling_size_MHz": 13.5, "highest_NQR_line_MHz": 6.9}, "Ni5": {"Vzz_1e21_V_per_m2": -5.51, "asymmetry": 0.07, "isotope": "61Ni", "quadrupole_coupling_size_MHz": 21.6, "highest_NQR_line_MHz": 10.8}, "Sb1": {"Vzz_1e21_V_per_m2": 0.8, "asymmetry": 0.0, "Vzz_axis": "along c", "isotope": "121Sb", "quadrupole_coupling_size_MHz": 10.5, "highest_NQR_line_MHz": 3.14}, "Sb2": {"Vzz_1e21_V_per_m2": 0.94, "asymmetry": 0.0, "Vzz_axis": "along c", "isotope": "121Sb", "quadrupole_coupling_size_MHz": 12.3, "highest_NQR_line_MHz": 3.68}}}, "ground_state": {"method": "r²SCAN", "program": "our DFT code", "energy_above_hull_meV_per_atom": 37, "magnetic_order": "ferromagnetic", "kind_of_order_is_decided_in_this_method": false}, "notes_on_the_results": {"notes": ["By Löwdin's projections, Sb1's p orbital along the axis of Vzz holds 1.19 electrons, and the two across it 1.20 each on average; Sb2's p orbital along the axis of Vzz holds 1.21 electrons, and the two across it 1.21 each on average. These counts move charge from anions to cations, so they compare only between sites with like neighbours, and to about 0.03 electron. In our tests an imbalance of under 0.2 electron followed the gradient poorly.", "The gradient at Ni1, Ni2, Ni3, Ni4 and Ni5 is less sure than the known error says. In our repeats of gradients over 0.3 × 10²¹ V/m² that passed our other checks, our DFT code's and VASP's sizes differed by over a quarter at 17 of 48 sites of Ni and 12 of 44 of Ir, against 4% of all others.", "At Cr, Ni1, Ni2, Ni3, Ni4 and Ni5, a coarser mesh of k-points may change the gradient by up to a quarter, or by 0.04 × 10²¹ V/m² where it is small.", "The remaining notes are on the crystal's structure and ground state.", "The magnetic order is undecided, since the lowest states are too close to rank with confidence."]}, "run_times": {"this_property": ["Our DFT code, r²SCAN single point with electric field gradients, 2 runs (16 atoms, spin-polarised): 59 s (484 k-points) and 3.3 min (972 k-points) on 16 vCPUs.", "Our DFT code, r²SCAN single point (16 atoms, 1,296 k-points, spin-polarised): 2.3 min on 16 vCPUs (AMD EPYC).", "Together these used 1.8 vCPU-hours."]}}